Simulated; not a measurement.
{"formula": "Y2CuP2O", "space_group": "C2/m", "property": "refractive index and optical absorption", "method": {"name": "r²SCAN by independent particles, moved to HSE06's gap, without excitons, local fields, phonons or spin–orbit coupling", "program": "dft", "known_error": "In our tests on 54 crystals with direct gaps over 1.2 eV, it missed the refractive index measured below the gap by 3% on average, while Abbe numbers were about a quarter too high, and absorption near the edge was often only half the measured."}, "notes": ["The onsets share the error of HSE06's gap. In our tests on 80 compounds of Cu or Ag, HSE06 missed the measured gap by 0.35 eV on average, and was usually too narrow.", "Coordinates of k are in the reciprocal axes of the conventional cell.", "The remaining notes are on the crystal's structure and ground state.", "r²SCAN puts Cu's and Ag's filled d levels too high, so such a compound's gap is typically 0.6 to 1.1 eV too narrow, and can close."], "caution": "Some of these results are doubtful; see the notes after them.", "structure": {"cell": {"a": 14.441, "b": 3.992, "c": 10.129, "beta": 134.25}, "sites": [["Y", "4i", 0.1234, 0, 0.4422], ["Y", "4i", 0.175, 0, 0.1419], ["Cu", "4i", 0.3578, 0, 0.1116], ["P", "4i", 0.1497, 0, 0.7684], ["P", "4i", 0.4725, 0, 0.8656], ["O", "4i", 0.2848, 0, 0.439]], "relaxed_in": "r²SCAN", "starting_structure": "a guess, made by putting other elements into a known structure and scaling its cell"}, "values": {"refractive_index_at_long_wavelengths": 3.88, "electronic_permittivity": 15.0, "refractive_index_at_589_nm": 3.75, "refractive_index_at_589_nm_by_polarisation": {"along b": 3.48, "nearly perpendicular to the bc plane": 3.95, "at 8° from c": 3.87}, "birefringence_at_long_wavelengths": 0.98, "birefringence_at_589_nm": 0.472, "abbe_number": null, "onset_of_direct_absorption_at_1_per_μm_eV": 0.49, "onset_above_band_gap_eV": 0.1, "onset_of_direct_absorption_at_10_per_μm_eV": 1.75, "direct_absorption_at_589_nm_per_μm": 21, "efficiency_of_an_ideal_solar_cell_0.5_μm_thick_by_direct_absorption_percent": 9.0}, "ground_state": {"method": "r²SCAN", "program": "dft", "energy_above_hull_meV_per_atom": 34, "magnetic_order": "none"}, "notes_on_the_results": {"notes": ["Every transition is moved up by 0.29 eV, which makes the least direct gap 0.49 eV, as in HSE06. The band gap in HSE06 is 0.39 eV, and without phonons nothing is absorbed between the two.", "The transition across r²SCAN's least direct gap, at a point near k = (0.3, 0, 0.25), is weak: its Kane energy 2|p|²/m is 0.70 eV, as a mean over polarisations. The first transition at that point whose mean Kane energy is 1 eV or more lies 0.73 eV higher.", "Some polarisation reaches 1 per μm at 0.49 eV, and at 0.86 eV all of them do, a spread of 0.37 eV. The first polarisation lies along b and the last perpendicular to the ab plane, 90° apart.", "Up to 7 eV, the mean ε₂, smoothed, has peaks of 7.7 at 0.7 eV and 12 at 4.1 eV.", "Light of 589 nm lies above the direct gap, so the index there is the real part of a complex one, which we haven't tested and which can change fast with the wavelength. The mean index doesn't rise from 656 nm to 486, where it is 3.64 and 3.44, so it has no Abbe number.", "Sunlight (AM1.5G) offers 67.1 mA/cm² above the band gap of 0.39 eV, of which a film 500 nm thick on a mirror, with no reflection at its front, absorbs 66.6 by direct transitions. With only the radiative loss of a perfect absorber with that gap, a film's efficiency would be 9.0%. That is as uncertain as the absorption near the edge.", "The shift exceeds the gap that it corrects, so the strength of the absorption near the edge is uncertain. Local fields, which are strong in a molecule or a molecular ion, would lower the index most along its bonds, and can halve the birefringence.", "The remaining notes are on the crystal's structure and ground state.", "The crystal's relaxation moved far from the starting structure."]}, "run_times": {"this_property": ["HSE06 single point with band energies, 3 runs (12 atoms, 81 k-points): from 34 s (bands at 8 k-points) to 48 s (bands at 9 k-points) on 16 vCPUs (AMD EPYC), summing to 2.1 min.", "HSE06 single point (12 atoms, 81 k-points): 82 s on 16 vCPUs (AMD EPYC).", "r²SCAN single point with independent-particle optics, 2 runs (12 atoms, 160 k-points): 30 s (1 k-point for the optics, 35 empty bands) and 33 min (63 empty bands) on 4 vCPUs (AMD EPYC).", "Together these used 3.2 vCPU-hours."]}}